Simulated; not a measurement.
{"formula": "Ba2PrSbO6", "space_group": "Fm-3m", "property": "refractive index and optical absorption", "method": {"name": "r²SCAN by independent particles, moved to HSE06's gap, without excitons, local fields, phonons or spin–orbit coupling", "program": "our DFT code"}, "notes": ["If p, d or f levels of Sb form a band edge, spin–orbit coupling mixes them, which can brighten a weak or forbidden transition, though not one that parity forbids. The 4f electrons of Pr are held in the core, so every transition from or to them is missing, and the real crystal can absorb light below these onsets.", "The remaining notes are on the crystal's structure and ground state.", "A real form can lie above another if it is made at high pressure or temperature. DFT can also misrank two forms, as r²SCAN puts rutile above anatase, and hcp Co above bcc.", "Pr is calculated as trivalent, with its 4f electrons held in the core, so their moment and levels are left out. Its PAW file is pslibrary's, regenerated with an added f projector that was set by agreement with VASP.", "Pr's filled 4f level can really lie above the anions' bands, and narrow the gap greatly.", "The gap in r²SCAN is usually too narrow, unless a real 4f level lies inside it.", "The ground state's values with spin–orbit coupling are our DFT code's without it, plus the changes that VASP finds in r²SCAN, since our DFT code can't add it with our PAW files that hold 4f electrons in the core."], "caution": "The crystal's structure or ground state is in some doubt; see the notes after the results.", "values": {"refractive_index_at_long_wavelengths": 1.94, "electronic_permittivity": 3.78, "refractive_index_at_589_nm": 1.98, "abbe_number": 41, "onset_of_direct_absorption_at_1_per_μm_eV": 6.29, "onset_above_band_gap_eV": 0.6, "onset_of_direct_absorption_at_10_per_μm_eV": 6.54, "direct_absorption_at_589_nm_per_μm": 0, "efficiency_of_an_ideal_solar_cell_0.5_μm_thick_by_direct_absorption_percent": 0.0}, "structure": {"cell": {"a": 8.639}, "sites": [["Ba", "8c", 0.25, 0.25, 0.25], ["Pr", "4a", 0, 0, 0], ["Sb", "4b", 0.5, 0.5, 0.5], ["O", "24e", 0.2699, 0, 0]], "relaxed_in": "r²SCAN", "starting_structure": "a calculated one from the Materials Project"}, "ground_state": {"method": "r²SCAN", "program": "our DFT code", "energy_above_hull_meV_per_atom": 8, "magnetic_order_without_4f_moments": "none"}, "notes_on_the_results": {"notes": ["Every transition is moved up by 0.89 eV, which makes the least direct gap 5.69 eV, as in HSE06. That is also its band gap.", "The transition across r²SCAN's least direct gap, at Γ, is forbidden or nearly so: its Kane energy 2|p|²/m is under 0.01 eV. The first transition at that point whose mean Kane energy is 1 eV or more lies 0.61 eV higher.", "Direct absorption that is under 1 per μm, but can still matter in a thick piece, begins at the least direct gap of 5.69 eV.", "Up to 13 eV, the mean ε₂, smoothed, has peaks of 9.0 at 7.3 eV, 4.2 at 9.9 eV and 4.3 at 11.3 eV.", "The onsets share the error of HSE06's gap. In our tests on crystals other than halides to which it gave 4 to 6 eV, HSE06 missed 14 measured band gaps by 0.4 eV on average, nearly always too narrow, and 28 edges of absorption by as much, either way.", "The remaining notes are on the crystal's structure and ground state.", "The crystal lies 8 meV per atom above another structure of this formula, one from the Materials Project in space group R-3."], "on_the_method": {"known_error": "We have no test with 4f electrons held in the core, and in our tests on 54 other crystals with direct gaps over 1.2 eV, it missed the refractive index measured below the gap by 3% on average."}}, "run_times": {"this_property": ["Our DFT code, HSE06 single point with band energies (10 atoms, 3×3×3 k-mesh, bands at 4 k-points): 31 s on 16 vCPUs (AMD EPYC).", "Our DFT code, r²SCAN single point with independent-particle optics, 2 runs (10 atoms, 5×5×5 k-mesh): 7 s (1 k-point for the optics, 36 empty bands) and 1.9 min (49 empty bands) on 4 vCPUs (AMD EPYC).", "Together these used 16 vCPU-minutes."]}}